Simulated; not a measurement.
{"formula": "Cu2FeAlO4", "space_group": "P-3m1", "property": "phonon spectrum", "method": {"name": "harmonic phonons by finite displacements in r²SCAN+U", "program": "The DFT code for the forces and phonopy 4.13 for the interpolation, with our own scripts for the force constants and sums", "known_error": "In our tests of r²SCAN on magnetic insulators, mostly with a U, the highest optical frequency at Γ, without any longitudinal shift, was typically 1% from the measured one and at worst 35% (17 crystals), and the entropy, which lacks the spins' part, up to 22% too low (4)."}, "notes": ["The force constants are from frozen waves at 12 distinct wavevectors, on a superlattice that is at least 10 Å across.", "In its magnetic state the force constants repeat in a cell 2 times the primitive one, in which modes are counted.", "The LO–TO splitting is from Born charges and ε∞ found by perturbation theory with PBEsol+U, on the crystal as relaxed in PBEsol+U, with a U of 3.5 eV on Fe, so the longitudinal modes and the highest frequency are less sure than the rest.", "The modes are counted in a larger cell than the crystal's primitive one, and each wave holds several of the crystal's own. So Γ, the zone's boundary and a wave that doubles the cell are here the larger cell's, and no frequency counts as the crystal's value at one of those.", "The sums over the modes are given whether or not the crystal survives to each temperature, and leave out anharmonicity, thermal expansion and the spins' part.", "An instability between the calculated wavevectors could be missed, as could a weak one to a uniform strain.", "The Debye temperature is that of a Debye spectrum with the same mean frequency, and can lie far from the usual one, which rests on the sound waves.", "The dispersion's lines are in the reciprocal axes of the conventional cell, and run from Γ up to the wave that doubles the cell in which modes are counted, so each point also has the modes that are folded onto it. A point with * is interpolated, which is least sure for the lowest branches, and can make a real mode imaginary. At ζ = 0 the longitudinal modes have their shift for that direction. The moments make some equivalent directions unlike. Each line is only one of those, and its indices don't say which.", "Wavevectors q are in the reciprocal axes of the conventional cell.", "The remaining notes are on the crystal's structure and ground state.", "r²SCAN binds monovalent Cu in oxides too weakly against divalent Cu and the metal, by about 0.1 eV for each Cu atom in our test against measurement. So it makes Cu₂O unstable against CuO and Cu, though the real one is stable.", "In our tests on oxides, the gap in r²SCAN with a U missed measured ones by 0.5 eV on average, and was about as often too wide as too narrow.", "r²SCAN+U can choose the wrong magnetic order, or give one to a crystal that really has none."], "caution": "The crystal's structure or ground state is in some doubt; see the notes after the results.", "values": {"has_imaginary_modes": false, "highest_frequency_cm-1": 836, "dispersion_in_the_larger_cell_cm-1": {"(ζ, 0, 0)": {"ζ = 0": [0, 0, 0, 62, 62, 82, 92, 103, 105, 106, 106, 141, 146, 147, 179, 218, 225, 258, 281, 303, 316, 354, 364, 369, 370, 382, 389, 396, 413, 417, 419, 421, 450, 468, 480, 502, 506, 522, 552, 581, 625, 644, 650, 670, 707, 712, 744, 779], "ζ = 1/4*": [84, 90, 91, 96, 97, 99, 101, 103, 106, 136, 147, 206, 214, 218, 224, 251, 257, 286, 306, 330, 342, 358, 371, 379, 405, 410, 412, 423, 427, 437, 438, 457, 459, 475, 479, 486, 521, 527, 583, 594, 616, 627, 650, 655, 664, 684, 711, 754], "ζ = 1/2": [83, 83, 93, 93, 103, 103, 107, 107, 138, 138, 186, 186, 218, 218, 226, 226, 304, 304, 316, 316, 359, 359, 383, 383, 393, 393, 424, 424, 466, 466, 477, 477, 500, 500, 509, 509, 522, 522, 581, 581, 627, 627, 648, 648, 669, 669, 707, 707]}, "(ζ, ζ, 0)": {"ζ = 0": [0, 0, 0, 62, 62, 82, 92, 103, 105, 106, 106, 141, 146, 147, 179, 218, 225, 258, 281, 303, 316, 347, 362, 369, 370, 384, 389, 399, 413, 417, 419, 421, 452, 468, 480, 502, 506, 522, 552, 581, 625, 644, 650, 670, 707, 712, 744, 779], "ζ = 1/3*": [82, 91, 96, 97, 97, 99, 100, 106, 109, 135, 174, 213, 214, 218, 238, 265, 287, 298, 320, 323, 357, 364, 386, 394, 428, 428, 437, 447, 449, 449, 450, 459, 461, 471, 472, 476, 520, 527, 552, 612, 614, 633, 633, 652, 676, 682, 683, 748], "ζ = 1/2": [83, 83, 93, 93, 103, 103, 107, 107, 138, 138, 186, 186, 218, 218, 226, 226, 304, 304, 316, 316, 359, 359, 383, 383, 393, 393, 424, 424, 466, 466, 477, 477, 500, 500, 509, 509, 522, 522, 581, 581, 627, 627, 648, 648, 669, 669, 707, 707]}, "(0, 0, ζ)": {"ζ = 0": [0, 0, 0, 62, 62, 82, 92, 103, 105, 106, 106, 141, 146, 147, 179, 218, 225, 258, 282, 303, 316, 343, 362, 368, 369, 370, 384, 389, 413, 417, 419, 423, 449, 453, 468, 480, 502, 506, 522, 581, 626, 650, 669, 682, 707, 712, 779, 829], "ζ = 1/4*": [18, 18, 53, 53, 73, 83, 90, 103, 107, 113, 113, 143, 143, 144, 179, 209, 219, 225, 304, 316, 318, 344, 364, 368, 370, 371, 380, 388, 415, 417, 417, 418, 449, 453, 468, 478, 502, 508, 523, 581, 626, 646, 673, 684, 706, 715, 777, 833], "ζ = 1/2": [35, 35, 38, 38, 84, 88, 102, 107, 121, 121, 138, 138, 138, 144, 149, 179, 222, 222, 304, 316, 338, 344, 367, 367, 371, 371, 376, 387, 410, 416, 417, 418, 449, 453, 467, 476, 502, 510, 524, 581, 627, 644, 676, 686, 705, 718, 776, 836]}}, "density_of_states": {"bin_width_cm-1": 50, "percent_of_modes": [0, 11, 10, 4, 7, 4, 5, 10, 11, 10, 5, 4, 7, 6, 3, 1, 0]}, "mean_frequency_cm-1": 369, "mean_frequency_by_element_cm-1": {"Cu": 165, "Fe": 255, "Al": 397, "O": 493}, "debye_temperature_of_the_mean_frequency_K": 708, "widest_gap_cm-1": 0, "zero_point_energy_meV_per_atom": 68.7, "vibrational_free_energy_meV_per_atom": {"50 K": 68, "100 K": 67, "200 K": 58, "298 K": 42, "600 K": -43, "1000 K": -211}, "vibrational_entropy_J_per_K_mol_atoms": {"50 K": 1.4, "100 K": 5.0, "200 K": 12.4, "298 K": 19.1, "600 K": 33.9, "1000 K": 46.0}, "isochoric_heat_capacity_J_per_K_mol_atoms": {"50 K": 3.2, "100 K": 7.4, "200 K": 14.6, "298 K": 18.7, "600 K": 23.0, "1000 K": 24.2}, "isochoric_specific_heat_at_298_K_J_per_g_K": 0.547, "mean_on_site_force_constant_N_per_m": {"Cu": 170, "Fe": 264, "Al": 279, "O": 250}, "rms_displacement_along_one_axis_at_298_K_Å": {"Cu": 0.097, "Fe": 0.069, "Al": 0.062, "O": 0.069}, "rms_displacement_along_one_axis_at_0_K_Å": {"Cu": 0.047, "Fe": 0.039, "Al": 0.043, "O": 0.05}, "rms_displacement_by_axis_at_298_K_Å": {"Cu": {"c": 0.058, "perpendicular to c": 0.112}, "Fe": {"c": 0.082, "perpendicular to c": 0.062}, "Al": {"c": 0.066, "perpendicular to c": 0.06}, "O": {"c": 0.062, "perpendicular to c": 0.071}}}, "structure": {"cell": {"a": 2.933, "c": 11.41}, "sites": [["Cu", "2d", "1/3", "2/3", 0.2546], ["Fe", "1a", 0, 0, 0], ["Al", "1b", 0, 0, 0.5], ["O", "2d", "1/3", "2/3", 0.0943], ["O", "2d", "1/3", "2/3", 0.4176]], "relaxed_in": "r²SCAN+U (U = 2.5 eV on Fe)", "starting_structure": "a calculated one from the Open Quantum Materials Database"}, "ground_state": {"method": "r²SCAN+U", "program": "dft", "energy_above_hull_meV_per_atom": 28, "magnetic_order": "antiferromagnetic"}, "notes_on_the_results": {"notes": ["At Γ the optical modes are at 62, 62, 82, 92, 103, 105, 106, 106, 141, 146, 147, 179, 218, 225, 258, 281, 303, 316, 343, 362, 368, 369, 370, 384, 389, 413, 417, 419, 421, 449, 453, 468, 480, 502, 506, 522, 581, 625, 644, 650, 670, 707, 712, 744 and 779 cm⁻¹. That is without the field of a longitudinal wave, with which the highest is 829 cm⁻¹.", "On the zone's boundary, where a wave doubles the cell, the lowest mode at each point is 35 cm⁻¹ at q = (0, 0, 1/2), 83 cm⁻¹ at q = (1/2, 0, 0), 84 cm⁻¹ at q = (1/4, 1/4, 0), 84 cm⁻¹ at q = (1/2, 0, 1/2), 87 cm⁻¹ at q = (1/4, 1/4, 1/2), 89 cm⁻¹ at q = (1/4, 0, 1/2) and 89 cm⁻¹ at q = (1/4, 0, 0). The softest has 47% of its kinetic energy on Fe, 28% on Cu and 25% on O, and moves the atoms mostly perpendicular to c.", "The spectrum has no gap wider than 6 cm⁻¹.", "The forces are those of its calculated antiferromagnetic order at 0 K.", "The remaining notes are on the crystal's structure and ground state.", "A non-collinear magnetic order, of which none was calculated, is likely to be lower."]}, "run_times": {"this_property": ["r²SCAN+U single point, 179 runs (spin-polarised): from 29 s (32 atoms, 192 k-points) to 18 min (128 atoms, 48 k-points) on 16 vCPUs, summing to 12 h.", "PBEsol+U single point (32 atoms, 28 k-points, spin-polarised): 23 s on 4 vCPUs (Intel Xeon).", "PBEsol+U single point, 2 runs (32 atoms, spin-polarised): 12 s (120 k-points) and 24 s (128 k-points) on 16 vCPUs (AMD EPYC).", "PBEsol+U relaxation (32 atoms, 60 k-points, spin-polarised, 6 steps): 37 s on 16 vCPUs (Intel Xeon).", "PBEsol+U single point with band energies, 3 runs (32 atoms, 120 k-points, spin-polarised): from 18 s (bands at 35 k-points) to 89 s (bands at 122 k-points) on 16 vCPUs, summing to 2.2 min.", "PBEsol+U DFPT permittivity and Born charges with their ground state (32 atoms, 120 k-points, further k-points of its own for the field's response, spin-polarised): 2.0 min on 16 vCPUs (AMD EPYC).", "phonopy, phonon spectrum and thermal properties from given force constants (16 atoms): 11 s on 4 vCPUs (Intel Xeon).", "phonopy, phonon density of states from given force constants (16 atoms): 5 s on 4 vCPUs (Intel Xeon).", "phonopy, phonon dispersion from given force constants (16 atoms): 2 s on 4 vCPUs (Intel Xeon).", "Together these used 186 vCPU-hours."]}}